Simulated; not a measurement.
{"series": "The residual resistivity of amorphous Ru–Mo–N with Ru:Mo about 3:2", "what_changes": "the share of N", "about": "These values are gathered from the members' own records, and the series may have further members that aren't given here. A pair of members is compared in the methods that have both. The methods disagree on it if two put it in opposite orders, each by more than any stated margin, and it's otherwise too close to tell if one is within that margin. Signs are counted likewise. A percentage is null where the mean size is within the margin. Agreement between methods doesn't show that they're right.", "quantities": [{"quantity": "the residual resistivity, in µΩ·cm", "methods_and_checks": ["The Kubo–Greenwood formula on plane-wave DFT in VASP, with our own extrapolation from an added scattering rate η to none, in three glasses of about 140 atoms that a learned potential quenched, with their atoms at rest after relaxations by a learned potential and then PBEsol. The cells' scatter leaves a value unsure by several per cent or more, in all the methods alike, so close members' order is unsure. We haven't tested the size of the glass's cell, or the speed of its quench. This method missed its lab check on glasses. r²SCAN (or PBEsol, for one with moments) was off by a factor of 1.5 on average, where our limit for passing is 1.35, against the measured resistivities of 14 amorphous alloys of transition metals with Si, Al or N. It was too low for 12 of them, and sevenfold too low for the richest in Si. It also put two of Ti with Si in the wrong order, among three pairs that differ only in composition. All were of two elements, only one had N, and none had Cu, Ru, Rh, Ir, B, C, O or two transition metals."], "members": [{"member": "10.0 at.% N", "r²SCAN": 117.0, "PBEsol": 112.0, "LDA": 111.0}, {"member": "25.0 at.% N", "r²SCAN": 148.0, "PBEsol": 141.0, "LDA": 140.0}, {"member": "40.0 at.% N", "note": "Up to 2 of a cell's light atoms ended within 1.6 Å of another, and so are bonded to each other. A relaxation stopped early, with forces of up to 0.09 eV/Å and pressures of up to 0.4 GPa.", "r²SCAN": 196.0, "PBEsol": 187.0, "LDA": 186.0}], "agreement": {"margin": 10.0, "all methods": {"on_each_member's_sign": {"agree": 3, "disagree": 0}, "on_each_pair's_order": {"agree": 3, "disagree": 0}}, "PBEsol against r²SCAN": {"on_each_member's_sign": {"agree": 3, "disagree": 0}, "on_each_pair's_order": {"agree": 3, "disagree": 0}, "mean_difference": -7.0, "mean_absolute_difference_as_percent_of_the_mean_size": 4.6, "mean_absolute_difference_in_changes_between_members_as_percent_of_their_mean_size": 5.1}, "LDA against r²SCAN": {"on_each_member's_sign": {"agree": 3, "disagree": 0}, "on_each_pair's_order": {"agree": 3, "disagree": 0}, "mean_difference": -8.0, "mean_absolute_difference_as_percent_of_the_mean_size": 5.2, "mean_absolute_difference_in_changes_between_members_as_percent_of_their_mean_size": 5.1}}}]}